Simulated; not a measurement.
{"formula": "NiAsP", "space_group": "P2_13", "property": "plasma frequency and Fermi velocity", "method": {"name": "r²SCAN", "program": "The DFT code and BoltzTraP2 26.3.1", "known_error": "In our tests on 28 metals, its plasma frequencies missed the measured ones by 13% in the median and were mostly too high, most of all in the magnets Fe and FeSn, at 1.7 and 2.6 times the measured."}, "notes": ["BoltzTraP2 interpolated the bands from 195 irreducible k-points. The sums over the Fermi surface are at 300 K, without spin–orbit coupling. The plasma frequency is Drude's, unscreened. All electrons are taken to have one mean free path λ, which isn't calculated. Correlations that make electrons heavier are left out."], "values": {"plasma_frequency_eV": 1.55, "rms_fermi_velocity_1e5_m_per_s": 3.11, "resistivity_times_mean_free_path_1e-16_ohm_m2": 67.8}, "structure": {"cell": {"a": 5.595}, "sites": [["Ni", "4a", 0.0096, 0.0096, 0.0096], ["As", "4a", 0.381, 0.381, 0.381], ["P", "4a", 0.619, 0.619, 0.619]], "relaxed_in": "r²SCAN", "starting_structure": "a calculated one from the Open Quantum Materials Database"}, "ground_state": {"method": "r²SCAN", "program": "dft", "energy_above_hull_meV_per_atom": 32, "magnetic_order": "none"}, "notes_on_the_results": {"notes": ["On their own k-mesh, these sums have 0.14 states per eV and atom at the Fermi level.", "The remaining notes are on the crystal's structure and ground state.", "Another structure of this formula, one from Alexandria in space group P2_1/c, lies 15 meV per atom below the crystal."]}, "run_times": {"this_property": ["r²SCAN single point with band energies, 2 runs (12 atoms, 250 k-points): 22 s (bands at 35 k-points) and 32 s (bands at 88 k-points) on 4 vCPUs (Intel Xeon).", "r²SCAN single point with band energies, 3 runs (12 atoms, 250 k-points): from 14 s to 57 s (both of those: bands at 320 k-points) on 16 vCPUs, summing to 88 s.", "BoltzTraP2, band interpolation and Boltzmann transport, 3 runs (12 atoms, 6 bands): from 4 s (35 irreducible k-points) to 5 s (195 irreducible k-points) on 4 vCPUs (Intel Xeon), summing to 14 s.", "Together these used 28 vCPU-minutes."]}}